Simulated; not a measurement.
{"formula": "SrCo2(AsO4)2", "space_group": "R-3", "property": "magnetic ground state among collinear orders", "method": {"name": "r²SCAN+U (U = 2.3 eV on Co)", "program": "dft", "known_error": "On oxides and halides with a U in our tests, it told rightly whether a magnet has a net moment or is an antiferromagnet in 158 of 184, missed measured ordered moments by 0.3 μB on average, and gave an order to 10 of 11 that really have none. Its competing phases and elements may have used any of our builds. Put on one zero, their energies agreed within 0.13 meV per atom in nine of ten, but about one magnetic run in fifty ended in another state."}, "notes": ["The moments are spins alone, and a site's is that within a sphere whose radius is about 0.4 of its atom's shortest bond.", "A label such as O2 counts that element's sites, in the structure's order.", "In our tests on oxides, the gap in r²SCAN with a U missed measured ones by 0.5 eV on average, and was about as often too wide as too narrow."], "caution": "Some of these results are doubtful; see the notes after them.", "structure": {"cell": {"a": 4.996, "c": 22.101}, "sites": [["Sr", "3a", 0, 0, 0], ["Co", "6c", 0, 0, 0.1723], ["As", "6c", 0, 0, 0.4201], ["O", "6c", 0, 0, 0.3452], ["O", "18f", 0.0005, 0.3514, 0.778]], "relaxed_in": "r²SCAN+U (U = 2.3 eV on Co)", "starting_structure": "a calculated one from the Open Quantum Materials Database"}, "values": {"magnetic_order": "ferromagnetic", "kind_of_order_is_decided_in_this_method": false, "net_moment_μB_per_formula_unit": 6.0, "magnetisation_T": 0.44, "site_moments_μB": {"Co": 2.61, "O2": 0.06}, "list_of_orders": [{"order": "spins opposed in none of the Co–Co pairs at 2.89 Å, none at 5.77 Å and all at 7.61 Å", "energy_meV_per_magnetic_atom": 0.0}, {"order": "parallel spins", "energy_meV_per_magnetic_atom": 0}, {"order": "spins opposed in 1/3 of the Co–Co pairs at 2.89 Å, all at 5.77 Å and none at 7.61 Å", "energy_meV_per_magnetic_atom": 0.1}, {"order": "spins opposed in 1/3 of the Co–Co pairs at 2.89 Å, all at 5.77 Å and all at 7.61 Å", "energy_meV_per_magnetic_atom": 0.2}, {"order": "spins opposed in all of the Co–Co pairs at 2.89 Å, all at 5.77 Å and all at 7.61 Å", "energy_meV_per_magnetic_atom": 9.2}]}, "ground_state": {"method": "r²SCAN+U", "program": "dft", "energy_above_hull_meV_per_atom": 19}, "notes_on_the_results": {"notes": ["By their coarse meshes of k-points, the list's energies can be several meV off.", "The crystal lies 19 meV per atom above another structure of this formula, one from the Materials Project in space group P-1.", "The magnetic order is undecided, since the lowest states are too close to rank with confidence. One of them has opposed spins and no net moment, and the values are for another.", "This is the lowest state found from ten collinear starts. The list's distances and energies, per Co, are from rougher runs with fewer k-points, on the structure relaxed from parallel spins. With the full k-points, and relaxed only where that promised a gain, the best other state lies within 0.1 meV per Co of it. The gap depends on the order: in r²SCAN+U and on the same k-points, another state, with opposed spins and no net moment, has a gap that is 0.09 eV wider. In the rougher runs, an opposed order at +0.2 meV per Co has a gap in r²SCAN+U that is 0.17 eV wider than parallel spins'. The list leaves out further states, from +1.7 up.", "The electrons with a U may settle in several states, and this is the lowest that a search found in this cell."]}}